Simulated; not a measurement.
{"formula": "Bi12SnO20", "space_group": "I23", "property": "surface energy and band edges", "of": {"face": "(2 1 1)", "terminations": ["Bi3O, with O at 0.12 Å beneath it as cut", "O, with Bi at 0.18 Å and BiO at 0.59 Å beneath it as cut"]}, "method": {"name": "r²SCAN on a slab", "program": "dft"}, "notes": ["The cut breaks 12.4 Bi–O (2.07 to 2.60 Å) bonds per nm², for the two new faces together.", "The slab's two sides differ, so its energy and stress are their means, and any pair of numbers is in the order of the terminations.", "The slab is bare and stoichiometric. A learned potential (PET-OMat) chose its cut.", "The values leave out spin–orbit coupling.", "The remaining notes are on the crystal's structure and ground state.", "With spin–orbit coupling a gap in r²SCAN is usually too narrow, so it needn't be nearer the real one than the gap without."], "caution": "Some of these results are doubtful; see the notes after them.", "values": {"mean_surface_energy_J_per_m2": null, "ionisation_energy_eV": null, "electron_affinity_eV": null}, "structure": {"cell": {"a": 10.26}, "sites": [["Bi", "24f", 0.0153, 0.1767, 0.3198], ["Sn", "2a", 0, 0, 0], ["O", "8c", 0.1888, 0.1888, 0.1888], ["O", "8c", 0.3894, 0.3894, 0.3894], ["O", "24f", 0.0119, 0.3661, 0.7455]], "relaxed_in": "r²SCAN", "starting_structure": "a calculated one from the Materials Cloud three-dimensional crystals database, as copied in the data set Massive Atomic Diversity", "slab": {"atoms": 165, "thickness_A": 20.9, "surface_cell": {"a": 8.89, "b": 14.51, "gamma": 90.0}}}, "ground_state": {"method": "r²SCAN", "program": "dft", "energy_above_hull_meV_per_atom": 16, "magnetic_order": "none"}, "notes_on_the_results": {"notes": ["As cut, the slab has an electric field inside, from a polar cut or from charge that passes between its sides, and it wasn't relaxed. Another termination of this face needn't have one. Such a field tilts a slab's levels, and makes its energy depend on its thickness. So its figures are unreliable, and none is given as a value.", "The remaining notes are on the crystal's structure and ground state.", "The ground state's band edges weren't searched for again with spin–orbit coupling, so its gap with that may be too wide.", "Without spin–orbit coupling, a wide gap in r²SCAN of an oxide of Bi is typically within about 10% of the measured edge of absorption."], "on_the_method": {"known_error": "None applies, since it gives no value."}}, "run_times": {"this_property": ["The learned potential PET-OMat, first guess at the structure, which DFT may not use (33 atoms): 13 s on 4 vCPUs (AMD EPYC).", "The learned potential PET-OMat, screening and relaxations of candidate slabs, 7 runs: from 17 s (at most 128 atoms) to 7.8 min (at most 200 atoms, 6 faces) on 16 vCPUs (AMD EPYC), summing to 24 min.", "r²SCAN single point, 16 runs: from 19 s (66 atoms, 4 k-points, cell with vacuum) to 15 min (165 atoms, 28 k-points, cell with vacuum) on 16 vCPUs (AMD EPYC), summing to 51 min.", "r²SCAN single point, 4 runs (33 atoms): from 37 s (32 k-points) to 63 s (36 k-points) on 4 vCPUs (AMD EPYC), summing to 3.2 min.", "r²SCAN relaxation in a fixed cell, 8 runs (cell with vacuum): from 25 s (66 atoms, 4 k-points, 6 steps) to 4.0 min (198 atoms, 2 k-points, 9 steps) on 16 vCPUs (AMD EPYC), summing to 15 min.", "r²SCAN single point with band energies, 4 runs (cell with vacuum): from 2.1 min (99 atoms, 4 k-points, bands at 12 k-points) to 8.0 min (198 atoms, 4 k-points, bands at 10 k-points) on 16 vCPUs (AMD EPYC), summing to 19 min.", "r²SCAN single point with band energies (33 atoms, 3×3×3 k-mesh, bands at 1 k-point): 14 s on 4 vCPUs (AMD EPYC).", "HSE06 single point with band energies (33 atoms, 3×3×3 k-mesh, bands at 1 k-point): 80 s on 16 vCPUs (AMD EPYC).", "HSE06 single point, 2 runs (66 atoms, 4 k-points, cell with vacuum): 26 to 74 min each on 16 vCPUs (AMD EPYC).", "HSE06 single point (132 atoms, 2 k-points, cell with vacuum): 82 min on 32 vCPUs (Intel Xeon).", "Together these used 100 vCPU-hours.", "These runs were for 6 cuts of its faces together."]}}